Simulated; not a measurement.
{"formula": "Li2Sn5", "space_group": "P4/mbm", "property": "orbital make-up of the electronic states", "method": {"name": "r²SCAN, with Löwdin's projections of the states", "program": "our DFT code", "known_error": "In our tests on 61 crystals, our DFT code and VASP agreed within 0.05 eV on a centre and 1 point on a share nine times in ten, but another choice of orbitals often changes a share by 10 to 60% of itself, and typically moves a centre by 0.1 eV, or by 0.3 for an early metal's d and 0.7 for a metal's p."}, "notes": ["Our DFT code projects the states on free atoms' orbitals, made orthogonal by Löwdin's method, and our own script averages over energy, so counts and shares are approximate.", "A shell's centre is the mean energy of the middle 80% of its filled states, over all its element's atoms, and its marks are the means around their 10% and 90% points. Its count includes its share of the bonds, so a formally empty shell has one too.", "Energies are from the Fermi level, and states are counted down to −17 eV. A shell may have gaps between its marks, so its centre is a mean and needn't be a level. Weight in a distant band can pull a mark far out, and the centre too.", "Densities of states are of both spins, and are converged to about 5%, except beside narrow peaks and in dips. Those at the Fermi level are averaged over about 0.1 eV, so beside a steep edge they take in its tail.", "The rest of the states lies in shells that aren't named, such as most elements' outer s, or in no orbital, as between the atoms. Most metals' empty p shells aren't projected on, so their neighbours' counts and shares take in part of that weight.", "These states are calculated without spin–orbit coupling, which would split Sn 5p.", "The remaining notes are on the crystal's structure and ground state.", "r²SCAN puts grey tin, the reference for Sn, about 0.1 eV per atom too far below white tin, the metal (against the real difference in Mehl et al., arXiv:2010.07168). So a metal's formation energy can be about 0.1 eV too high for each Sn atom, as our fit to measured intermetallics also finds, with a wide scatter. That changes its energy above the hull only where elemental Sn is a competing phase."], "values": {"filled_shells": {"Sn 5s": {"electrons_per_atom": 1.5, "centre_eV": -7.02, "lower_mark_eV": -9.9, "upper_mark_eV": -2.4}, "Sn 5p": {"electrons_per_atom": 2.7, "centre_eV": -2.96, "lower_mark_eV": -7.7, "upper_mark_eV": -0.6}}, "states_at_the_fermi_level_per_eV_per_atom": 0.38, "mean_states_per_eV_per_atom_in_ranges_from_the_fermi_level": {"−1.5 to 0 eV": 0.41, "−0.3 to 0 eV": 0.37, "0 to 0.3 eV": 0.33, "0 to 1.5 eV": 0.36}, "shares_at_the_fermi_level_percent": {"Sn 5p": 79, "Sn 5s": 15, "the rest": 5}, "states_at_the_fermi_level_per_eV_per_atom_of_its_element": {"Sn 5s": 0.081, "Sn 5p": 0.42}}, "structure": {"cell": {"a": 10.269, "c": 3.115}, "sites": [["Li", "4g", 0.1749, 0.6749, 0], ["Sn", "2c", 0, 0.5, 0.5], ["Sn", "8j", 0.0687, 0.205, 0.5]], "relaxed_in": "r²SCAN", "starting_structure": "a measured one from the Crystallography Open Database"}, "ground_state": {"method": "r²SCAN", "program": "our DFT code", "energy_above_hull_meV_per_atom": 37, "magnetic_order": "none"}, "notes_on_the_results": {"notes": ["Within 1.5 eV of the Fermi level the density of states, per eV and atom and averaged over about 0.1 eV, is highest (0.51) at −1.45 eV. Within 1.5 eV of the Fermi level it is lowest (0.33) at +0.10 eV."]}, "run_times": {"this_property": ["Our DFT code, r²SCAN single point with density of states (14 atoms, 176 k-points, 1,029-point k-mesh for the density of states): 28 s on 16 vCPUs (AMD EPYC)."]}}